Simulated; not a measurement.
{"formula": "PtSe0.486S1.514", "space_group": "P-3m1", "property": "random alloy", "of": {"alloy": "Pt(Se1-xSx)2", "x": 0.757}, "method": {"name": "r²SCAN+rVV10 on a special quasirandom cell of 105 atoms, at 0 K and without the entropy of mixing; the gap is HSE06's without spin–orbit coupling, self-consistent on one k-point, plus what a dense mesh adds in the end members, and with degenerate band edges averaged", "program": "The DFT code, and icet 4.0 for the arrangement", "known_error": "In our tests on nine compounds of Pd, Pt or Ir without moments, none an oxide, fluoride or chloride, HSE06 missed the measured gap by 0.3 eV on average, either way."}, "notes": ["A point with no name holds a band edge of an end member, and in the alloy may lie on a valley's slope.", "The distances are means over each shared site's 3 nearest atoms.", "Coordinates of k are in the reciprocal axes of the conventional cell."], "structure": {"cell": {"a": 3.59, "c": 5.22}, "sites": [["Pt", "1a", 0, 0, 0], [{"Se": 0.243, "S": 0.757}, "2d", "1/3", "2/3", 0.2389]], "relaxed_in": "r²SCAN+rVV10", "starting_structure": "one between the relaxed PtSe2 and PtS2, both begun in the structure of PtSe2, which is a measured one from the Crystallography Open Database"}, "values": {"band_gap_eV": 0.94, "band_gap_with_spin_orbit_eV": 0.99, "gap_type": "indirect", "valence_top_at": "Γ", "conduction_bottom_at": "near k = (0, 0.29, 0.3)", "least_direct_gap_eV": 1.53, "gaps_to_the_conduction_edge_at_other_points_eV": {"near k = (0.28, 0.33, 0.05)": 1.12, "near k = (0.11, 0.17, 0.45)": 1.19}, "bowing_at_this_x_eV": null, "end_members_gaps_in_this_structure_eV": {"PtS2": 1.22}, "mixing_energy_meV_per_atom": 6.0, "interaction_parameter_eV_per_shared_site": 0.049, "formation_energy_eV_per_atom": -0.437, "density_g_per_cm3": 8.04, "volume_Å3_per_atom": 19.42, "volume_above_vegards_law_percent": 0.8, "mean_nearest_neighbour_distances_Å": {"Pt–Se": 2.49, "Pt–S": 2.4}}, "ground_state": {"method": "r²SCAN+rVV10", "program": "dft", "energy_above_hull_meV_per_atom": 6}, "notes_on_the_results": {"notes": ["The gap with spin–orbit coupling is HSE06's, plus the 0.05 eV that the coupling adds to r²SCAN+rVV10's gap in this cell.", "The bowing has no value, since PtSe2 has no gap in this structure.", "The structure is the supercell's average, in PtSe2's symmetry, and the atoms lie up to 0.18 Å from its sites. A learned potential took the relaxation's first steps, and DFT finished it.", "The formation energy is relative to fcc Pt, orthorhombic S₈ and trigonal Se."]}, "run_times": {"this_property": ["r²SCAN+rVV10 single point, 4 runs (3 atoms): from 4 s (700 k-points, light settings) to 6 s (700 k-points, spin-polarised, light settings) on 4 vCPUs, summing to 21 s.", "r²SCAN+rVV10 relaxation, 3 runs (3 atoms): from 8 s (288 k-points, 8 steps) to 38 s (3,888 k-points, 6 steps) on 4 vCPUs (Intel Xeon), summing to 65 s.", "r²SCAN+rVV10 single point with band energies, 3 runs (3 atoms, 864 k-points): from 6 s (bands at 14 k-points) to 18 s (bands at 1,251 k-points) on 4 vCPUs, summing to 34 s.", "r²SCAN+rVV10 single point with density of states (3 atoms, 2,673 k-points): 13 s on 4 vCPUs (Intel Xeon 6975P-C).", "r²SCAN+rVV10+SOC single point with density of states (3 atoms, 2,673 k-points): 25 s on 4 vCPUs (Intel Xeon 6975P-C).", "r²SCAN+rVV10+SOC single point with band energies (3 atoms, 2,673 k-points, bands at 11 k-points): 55 s on 4 vCPUs (Intel Xeon Platinum 8259CL).", "The learned potential PET-MAD, first guess at the structure, which DFT may not use (3 atoms): 12 s on 4 vCPUs (AMD EPYC).", "r²SCAN+rVV10 single point, 6 runs (3 atoms): from 6 s (864 k-points) to 13 s (280 k-points) on 4 vCPUs (Intel Xeon), summing to 57 s.", "r²SCAN+rVV10 relaxation, 5 runs (3 atoms): from 8 s (240 k-points, 7 steps) to 16 s (384 k-points, 6 steps) on 4 vCPUs (Intel Xeon), summing to 57 s.", "r²SCAN+rVV10 relaxation (105 atoms, 2×2×2 k-mesh, 5 steps): 71 s on 16 vCPUs (AMD EPYC).", "r²SCAN+rVV10 single point with band energies, 4 runs (3 atoms): from 5 s (450 k-points, bands at 31 k-points) to 8 s (450 k-points, bands at 232 k-points) on 4 vCPUs (Intel Xeon), summing to 26 s.", "r²SCAN+rVV10 single point with band energies (105 atoms, 1 k-point, bands at 19 k-points): 3.4 min on 16 vCPUs (Intel Xeon).", "The learned potential PET-MAD, relaxations of the shaken end members, with the choice of their supercell (105 atoms): 74 s on 4 vCPUs (AMD EPYC).", "HSE06 single point with band energies, 3 runs (3 atoms, bands at 5 k-points): from 8 s (288 k-points) to 26 s (245 k-points) on 16 vCPUs, summing to 48 s.", "icet and the learned potential PET-MAD, search for a special quasirandom structure, and its relaxation to start DFT from (105 atoms): 53 s on 4 vCPUs (AMD EPYC).", "r²SCAN+rVV10+SOC single point with band energies (3 atoms, 35 k-points, bands at 5 k-points): 11 s on 4 vCPUs (Intel Xeon).", "r²SCAN+rVV10+SOC single point with band energies (105 atoms, 1 k-point, bands at 2 k-points): 3.8 min on 16 vCPUs (Intel Xeon).", "HSE06 single point with unfolded bands (105 atoms, 1 k-point, bands at 5 k-points): 26 min on 32 vCPUs (AMD EPYC).", "Together these used 17 vCPU-hours.", "Of these, the runs added for a random alloy's supercell (methods run: r²SCAN+rVV10, a learned potential, HSE06, r²SCAN+rVV10+SOC) used 17 vCPU-hours.", "A calculation may also rest on runs that weren't added for it.", "Its runs, timed or not, include those on its pure end members."]}}